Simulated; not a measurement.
{"material": "amorphous Sb₇Ge₅Se₈₈", "family": "selector and phase-change alloys", "design": {"base": "Se", "second": "Sb", "second_percent": 7, "third": "Ge", "third_percent": 5, "fourth": null, "fourth_percent": 0}, "nominal_atomic_percent": {"Ge": 5.0, "Sb": 7.0, "Se": 88.0}, "method": "A learned potential (a NEP) cooled 6 melts of about 100 atoms (starting temperature 1200 K) at 0.7 K/ps, under 0.3 GPa, and another, PET-MAD, annealed them. r²SCAN+rVV10 then relaxed each glass's atoms and volume at 0 K. The melts were cooled under a load, which was chosen to bring six trial glasses near their measured densities. So fast a quench leaves more disorder than a real glass has, and the composition may really crystallise or unmix. VASP then calculated the cells in r²SCAN+rVV10 at one k-point, without spin. A cell counts as relaxed if no force is over 0.15 eV/Å. A learned potential proposes how the ions follow a strain or a field, and directions in which it slides are pinned. That can leave one cell's modulus a fifth too high. The moduli are Voigt's averages, an upper bound. Neighbours are counted within 0.4 Å of the sum of their covalent radii but not across four-membered rings, and their means are over the atoms. The mean bond length averages each kind of bond's median. The formation energy is from the elements' crystals and molecules, whose runs had their own cutoff and k-meshes, with no correction. The electrons' responses are plain r²SCAN's. The spectrum is of independent electrons on a finer mesh, with the empty bands raised by HSE06's shift. Tauc's line is fitted where α is 100,000 to 400,000 per cm. The index is at 1550 nm, from that spectrum alone. The index leaves out the defects' absorption, below the Tauc gap or under 0.25 eV in r²SCAN. A nearly gapless cell's index can be a fifth from the others'.", "check_against_measurements": {"summary": "Against measurements on chalcogenide films and glasses, this method's mean error, and its root-mean-square error in a change, were: density 3% low and 4% (32 cases, and 1 with no value); Young's modulus 14% low and 20% (32 cases); index 7% high and 11% (18 cases); dielectric constant κ 4% high and 24% (8 cases, and 2 with no value); Tauc gap 22% low and 29% (27 cases). Over amorphous materials of all sorts, they were 1% high and 2% for 50 bond lengths, and 1% high and 13% for 53 coordination numbers. Between like materials the Tauc gap did no better than predicting no change. There were too few cases to judge dielectric constant κ. No formation energy or thermal conductivity was compared.", "properties": {"density": {"bar": "met", "least_change_taken_as_resolved": "10%"}, "Young's modulus": {"bar": "missed, with an error in a change of 20%, against a bar of 13% and 44% for predicting no change", "least_change_taken_as_resolved": "22%"}, "refractive index": {"bar": "missed, with an error in a change of 11%, against a bar of 3.5% and 22% for predicting no change", "least_change_taken_as_resolved": "13%"}, "mean bond length": {"bar": "missed, with an error in a change of 2.7% among films, against a bar of 2% and 22% for predicting no change", "least_change_taken_as_resolved": "4%"}, "mean coordination number": {"bar": "missed, with an error in a change of 13% (15% among films), against a bar of 10% and 69% for predicting no change", "least_change_taken_as_resolved": "17%"}}, "failed": {"Tauc gap, between like materials": "an error in a change of 29%, against a bar of 9% and 24% for predicting no change"}}, "remarks": ["Tauc's line is fitted to the cells' mean r²SCAN spectrum of independent electrons, raised by that much, where α is 100,000 to 400,000 cm⁻¹."], "density_g_per_cm3": {"mean": 4.39, "standard_error": 0.012, "cells": 6}, "youngs_modulus_gpa": {"mean": 13.484, "standard_error": 0.596, "cells": 6}, "refractive_index": {"mean": 2.818, "standard_error": 0.039, "cells": 4}, "static_dielectric_constant": {"mean": 11.079, "standard_error": 0.861, "cells": 3}, "tauc_gap_ev": {"mean": 1.313, "standard_error": 0.078, "cells": 4}, "mean_coordination": {"mean": 2.196, "standard_error": 0.014, "cells": 6}, "mean_bond_length_angstrom": {"mean": 2.42, "standard_error": 0.003, "cells": 6}, "formation_energy_ev_per_atom": {"mean": 0.01, "standard_error": 0.002, "cells": 6}, "reuss_lower_bound_on_youngs_modulus_gpa": 11.961, "neighbours": {"Ge": {"Se": {"number": 4.0, "median_distance_angstrom": 2.388}}, "Sb": {"Se": {"number": 3.19, "median_distance_angstrom": 2.63}}, "Se": {"Ge": {"number": 0.226, "median_distance_angstrom": 2.388}, "Sb": {"number": 0.253, "median_distance_angstrom": 2.63}, "Se": {"number": 1.536, "median_distance_angstrom": 2.361}}}, "spectrum": {"note": "Near and below the gap it includes the defect states that so fast a quench leaves.", "photon_energy_ev": [0.3, 0.8, 1.3, 1.8, 2.3, 2.8, 3.3, 3.8, 4.3], "epsilon_2": [0.0, 1.149, 1.349, 1.686, 4.6, 6.863, 8.301, 8.612, 8.266]}, "notes_on_the_results": {"remarks": ["Cell 1 gave no response to a field. Its ε∞ was very uneven or far too large, as a level in the gap can make it, and is left out.", "HSE06's highest filled and lowest empty levels at Γ, which may be a defect's, lie 0.54, 0.81, 0.84, 0.60 eV apart in the cells. It puts the six levels on each side of the gap 0.52 eV further apart, on average, than r²SCAN does.", "The cells' own indices are 2.908, 2.834, 2.721, 2.805, and those cells' mean density is 4.401 g/cm³."]}, "run_times": ["melt and quench on a learned NEP in LAMMPS, and an anneal on PET-MAD-S 1.6, 6 runs (97 to 104 atoms): 882 to 1,382 s each on 4 vCPUs (AMD EPYC).", "r²SCAN+rVV10 relaxation in VASP, 6 runs (97 to 104 atoms): 542 to 2,393 s each on 16 vCPUs (AMD EPYC, Intel Xeon).", "r²SCAN response to a field in VASP, 4 runs (97 to 104 atoms): 2,072 to 5,077 s each on 16 vCPUs (AMD EPYC, Intel Xeon).", "r²SCAN+rVV10 force constants in VASP, 4 runs (97 to 104 atoms): 434 to 971 s each on 16 vCPUs (AMD EPYC, Intel Xeon).", "r²SCAN+rVV10 elastic constants in VASP, 6 runs (97 to 104 atoms): 544 to 1,499 s each on 16 vCPUs (AMD EPYC).", "HSE06 levels in VASP, 4 runs (97 to 104 atoms): 163 to 305 s each on 16 vCPUs (AMD EPYC, Intel Xeon).", "r²SCAN optical spectrum in VASP, 4 runs (97 to 104 atoms): 658 to 879 s each on 16 vCPUs (AMD EPYC)."]}